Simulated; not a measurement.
{"formula": "Y2FeO5", "space_group": "Pnma", "property": "lattice thermal conductivity", "of": {"temperature_K": 600}, "method": {"name": "the phonons' Boltzmann equation with three-phonon, four-phonon and isotope scattering but none by electrons or spins, and wave-like tunnelling between branches, on forces from r²SCAN+U", "program": "The DFT code, phono3py 4.13 and FourPhonon 1.3, with our own scripts for the force constants", "known_error": "In our test on six metals, against the lattice's part in published calculations that have the electrons' scattering, three came within 15% and three were about 2 to 4 times too high, and four carbides and nitrides that we checked for their high values were 4 to 9 times too high."}, "notes": ["The crystal is taken as perfectly ordered, and any mixing of its elements on one kind of site, as in a solid solution, would usually lower the conductivity, and greatly if their masses differ widely.", "The conductivity is a mean over directions, for the perfect lattice as it is at 0 K, whether or not that survives to this temperature.", "The force constants were fitted to the forces in 46 randomly displaced supercells, without the long-range forces of Born charges, which need a gap.", "The forces are those of the ferromagnetic state that was calculated, at 0 K. Heat that the spins carry is left out, and so is their scattering of phonons. That scattering would lower the lattice's part, above all where the spins are disordered.", "The strongest bonds set the cubic forces' share, which says little of a loosely held atom.", "The carriers' medians are weighted by the heat that each mode carries, and that of the free path needn't be the product of the other two. These medians follow whichever modes still carry the heat, so more scattering can raise them.", "Branches are counted from the lowest at each wavevector.", "The phonons' mesh has 165 wavevectors, and a listed mode's share of the heat is that of all its equivalent wavevectors together. The modes nearest Γ also stand for the longer waves that the mesh misses, so their shares, and those of the lowest frequencies, depend on the mesh.", "Tunnelling between branches is in the conductivity, and is left out of the shares of the heat and of the medians.", "An element's sites are numbered in the order in which the structure lists them.", "The heat capacity and the diffusivity too are the vibrations' alone.", "The supercells' electrons are smeared by 0.2 eV, which weakens any anomaly that comes from the Fermi surface.", "Wavevectors q are in the reciprocal axes of the conventional cell.", "The remaining notes are on the crystal's structure and ground state.", "r²SCAN+U can choose the wrong magnetic order, or give one to a crystal that really has none."], "caution": "Some of these results are doubtful; see the notes after them.", "structure": {"cell": {"a": 10.354, "b": 3.661, "c": 11.143}, "sites": [["Y", "4c", 0.0967, 0.25, 0.2176], ["Y", "4c", 0.1358, 0.25, 0.5577], ["Fe", "4c", 0.1919, 0.25, 0.875], ["O", "4c", 0.0205, 0.25, 0.8337], ["O", "4c", 0.214, 0.25, 0.0371], ["O", "4c", 0.2485, 0.25, 0.379], ["O", "4c", 0.2639, 0.25, 0.7247], ["O", "4c", 0.4853, 0.25, 0.1026]], "relaxed_in": "r²SCAN+U (U = 2.5 eV on Fe)", "starting_structure": "a calculated one from the Alexandria database"}, "values": {"conductivity_W_per_m_K": 3.0, "conductivity_by_axis_W_per_m_K": {"a": 2.3, "b": 4.3, "c": 2.3}, "isotopically_pure_conductivity_W_per_m_K": 3.0, "conductivity_in_100_nm_grains_W_per_m_K": 2.3, "conductivity_by_axis_within_one_100_nm_grain_W_per_m_K": {"a": 1.8, "b": 3.5, "c": 1.7}, "frequency_below_which_heat_is_carried_in_100_nm_grains_cm-1": {"50%": 75, "90%": 261}, "percent_of_heat_by_the_lowest_three_branches_in_100_nm_grains": 53, "lattice_thermal_diffusivity_mm2_per_s": 1.0, "isochoric_heat_capacity_MJ_per_m3_K": 2.94, "heat_carriers": {"median_free_path_nm": 18, "median_speed_km_per_s": 3.2, "median_lifetime_ps": 5.1, "percent_of_heat_capacity_that_carries_half_the_heat": 0.44}, "frequency_below_which_heat_is_carried_cm-1": {"50%": 59, "90%": 211}, "percent_of_heat_by_frequency_cm-1": {"0 to 50": 42, "50 to 100": 32, "100 to 150": 11, "150 to 200": 5, "200 to 250": 3, "250 to 300": 2, "300 to 350": 1, "350 to 400": 1, "over 400": 4}, "percent_of_heat_by_branch": {"1": 17, "2": 35, "3": 13, "4": 3, "5": 4, "6": 1, "7 to 96": 27}, "modes_that_carry_the_most_heat": [{"branch": 2, "at": "q = (0, 0, 1/3)", "equivalent_wavevectors": 2, "frequency_cm-1": 40, "speed_km_per_s": 3.8, "lifetime_ps": 39, "percent_of_heat": 7.0}, {"branch": 2, "at": "q = (0, 1/11, 0)", "equivalent_wavevectors": 2, "frequency_cm-1": 34, "speed_km_per_s": 4.0, "lifetime_ps": 42, "percent_of_heat": 6.4}, {"branch": 2, "at": "q = (1/5, 0, 1/3)", "equivalent_wavevectors": 4, "frequency_cm-1": 46, "speed_km_per_s": 3.6, "lifetime_ps": 19, "percent_of_heat": 4.5}, {"branch": 3, "at": "q = (0, 1/11, 0)", "equivalent_wavevectors": 2, "frequency_cm-1": 58, "speed_km_per_s": 6.7, "lifetime_ps": 10, "percent_of_heat": 4.3}, {"branch": 3, "at": "q = (1/5, 0, 0)", "equivalent_wavevectors": 2, "frequency_cm-1": 41, "speed_km_per_s": 6.2, "lifetime_ps": 14, "percent_of_heat": 3.4}, {"branch": 2, "at": "q = (1/5, 1/11, 0)", "equivalent_wavevectors": 4, "frequency_cm-1": 39, "speed_km_per_s": 3.7, "lifetime_ps": 16, "percent_of_heat": 3.2}, {"branch": 2, "at": "q = (1/5, 0, 0)", "equivalent_wavevectors": 2, "frequency_cm-1": 23, "speed_km_per_s": 3.6, "lifetime_ps": 35, "percent_of_heat": 2.9}, {"branch": 3, "at": "q = (1/5, 1/11, 0)", "equivalent_wavevectors": 4, "frequency_cm-1": 71, "speed_km_per_s": 6.1, "lifetime_ps": 4.8, "percent_of_heat": 2.6}], "heat_capacity_weighted_anharmonic_linewidth_percent_of_frequency": 5.1, "cubic_forces_at_classical_thermal_displacements_percent_of_harmonic": 23, "four_phonon_percent_of_heat_carrying_phonons_scattering": 7, "tunnelling_percent_of_conductivity": 21}, "ground_state": {"method": "r²SCAN+U", "program": "dft", "energy_above_hull_meV_per_atom": 57, "magnetic_order": "ferromagnetic", "kind_of_order_is_decided_in_this_method": false}, "notes_on_the_results": {"notes": ["In r²SCAN+U the crystal has no gap, or one of under 0.1 eV. Heat that electrons carry, which is most of a good metal's, is left out, and so is their scattering of phonons. In our test, InAs, InSb and black phosphorus, whose calculated gaps are under 0.1 eV, came within 13% of their measured conductivities. Cu, TiC and θ-TaN came within 15% of the lattice's part in published calculations that have that scattering, but W was 4 times as high. Al was about 2 to 3.5 times as high as published even without it. TiN, HfN, TaC and NbC, which were checked for their high values, were 4 to 9 times as high as published lattice parts.", "The conductivity would be 6% higher without four-phonon scattering, and unchanged in the relaxation-time approximation.", "Our own correction for the longest sound waves, which phono3py's mesh samples poorly, gives 15% of the conductivity.", "The grains' walls are taken to scatter every phonon. The conductivity in grains includes 0.61 W/(m K) of tunnelling, which was calculated again with the walls' scattering added to the modes' widths. The values by axis within one grain include tunnelling.", "Tunnelling isn't calculated again for the mean values without four-phonon scattering and with one isotope of each element, but is held at 0.61 W/(m K).", "By the fitted force constants, the lowest optical mode at Γ is 77 cm⁻¹, moving the atoms mostly along a, with 40% of its kinetic energy on Y (39% on Y1), 31% on O and 29% on Fe; and the lowest mode of the waves that double the cell, at q = (0, 0, 1/2), is 48 cm⁻¹, moving the atoms mostly along a, with 55% of its kinetic energy on Y (30% on Y1 and 25% on Y2), 26% on O and 19% on Fe. A mode can be low because its atoms are heavy, so these shares needn't show which atom is held most loosely.", "At 600 K its phonons are strongly damped. Heat then also shifts their frequencies, which is left out, and can change the value by a third or more.", "A separate calculation of its harmonic spectrum, by frozen waves, found no imaginary mode at its own wavevectors.", "The remaining notes are on the crystal's structure and ground state.", "The magnetic order is undecided, since the lowest states are too close to rank with confidence.", "The ground state's Fermi level lies about 1.6 eV below a gap of about 0.6 eV, with 4 holes between them for every 32 atoms.", "The crystal comes out as a metal with its U, which suits insulators: a U favours moments, and an order of charges or orbitals that would open a gap can be missed."]}, "run_times": {"this_property": ["Drawing of randomly displaced supercells: 2 s on 4 vCPUs (Intel Xeon).", "r²SCAN+U single point, 50 runs (spin-polarised): from 91 s (160 atoms, 2×2×2 k-mesh) to 15 min (160 atoms, 12 k-points) on 16 vCPUs, summing to 3.7 h.", "phono3py and FourPhonon, phonon Boltzmann transport with three-phonon scattering and randomly sampled four-phonon processes, after a fit of force constants to given forces (32 atoms, 165 three-phonon q-points): 8.8 min on 16 vCPUs (Intel Xeon).", "Together these used 61 vCPU-hours."]}}